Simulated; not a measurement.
{"formula": "FrK2Sb", "space_group": "Fm-3m", "property": "spin–orbit splittings at the band edges", "method": {"name": "r²SCAN with spin–orbit coupling", "program": "dft", "known_error": "In our tests on 11 semiconductors with no atom heavier than tellurium, r²SCAN's split-off energies were typically 5% under the measured ones (in Carrier and Wei, arXiv:cond-mat/0403409), while its gaps are usually too narrow, and its spin splittings have had only one test against measurement (Sakano et al., arXiv:1205.3005)."}, "notes": ["The bands, and so the gap, were made self-consistent with spin–orbit coupling, with no atom moved.", "The crystal has an inversion, which with time reversal keeps every level twofold, so no band's spins are split.", "The remaining notes are on the crystal's structure and ground state.", "Nearly all the compounds of Fr from which the hull is built are copies of like elements' compounds, so a missing competing phase is likelier than usual.", "The gap in r²SCAN+rVV10 is typically 20 to 30% too narrow, by our tests.", "With spin–orbit coupling a gap in r²SCAN+rVV10 is usually too narrow, so it needn't be nearer the real one than the gap without."], "values": {"r²SCAN_gap_without_the_coupling_eV": 1.4, "r²SCAN_gap_with_the_coupling_eV": 1.23, "valence_top_at": "Γ", "conduction_bottom_at": "Γ", "valence_split_off_energy_eV": 0.57, "valence_spin_splitting_meV": 0, "valence_spin_splitting_coefficient_α_eV_Å": 0, "conduction_spin_splitting_meV": 0, "conduction_spin_splitting_coefficient_α_eV_Å": 0}, "structure": {"cell": {"a": 8.627}, "sites": [["Fr", "4a", 0, 0, 0], ["K", "8c", 0.25, 0.25, 0.25], ["Sb", "4b", 0.5, 0.5, 0.5]], "relaxed_in": "r²SCAN+rVV10", "starting_structure": "a guess, made by putting other elements into another crystal's structure, with its cell estimated from like compounds, by learned potentials and a fit to DFT's volumes"}, "ground_state": {"method": "r²SCAN+rVV10", "program": "dft", "energy_above_hull_meV_per_atom": 0, "magnetic_order": "none"}, "notes_on_the_results": {"notes": ["Without the coupling, the valence edge at Γ is a threefold level. With it, the edge there is fourfold, counting spins, and a twofold level lies 573 meV lower, which is the split-off energy.", "Without the coupling, the conduction edge isn't a threefold level that lies clear of the other bands, so it gets no split-off energy."]}, "run_times": {"this_property": ["r²SCAN single point, 2 runs (4 atoms): 3 s (4×4×4 k-mesh) and 6 s (6×6×6 k-mesh) on 4 vCPUs (Intel Xeon).", "r²SCAN single point with band energies, 2 runs (4 atoms, 4×4×4 k-mesh): 4 s (bands at 2 k-points) and 7 s (bands at 32 k-points) on 4 vCPUs (Intel Xeon).", "r²SCAN+SOC single point with band energies (4 atoms, 4×4×4 k-mesh, with a search for the band edges over many further k-points): 21 s on 16 vCPUs (Intel Xeon).", "Together these used 6.9 vCPU-minutes."]}}